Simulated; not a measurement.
{"reaction": "AsMe2(iPr) → AsMe2 + iPr", "what": "Loss of iPr from isopropyldimethylarsine as a radical, in the gas", "ligands": {"Me": "methyl", "iPr": "isopropyl"}, "about": "Each species is calculated as one uncharged molecule in vacuum, in its lowest form found, whatever its form in a real solid, liquid or vapour. Molecules are chosen to fill series, and some have never been made.", "series": ["Loss of iPr from MMe2(iPr) as a radical, in the gas", "Loss of X from AsMe2X as a radical, in the gas", "Loss of iPr from As(iPr)Z2 as a radical, in the gas"], "method": {"program": "Our DFT code, in Gaussian basis sets, with all electrons and scalar relativity (X2C).", "structures": "Shapes, conformers and spins were searched with the learned potential OrbMol-v2. The lowest few of each spin were then relaxed in PBE0-D3(BJ), which also gave the harmonic vibrations. That used x2c-TZVPPall on C and H, and the energies' basis on other atoms.", "energies": "Single points on those structures, each with a search for lower electronic states, in x2c-TZVPPall (quadruple zeta from K on) with added diffuse functions, and with no counterpoise correction. Open shells are unrestricted, and so is a singlet where that lowers it. Each species has the spin that is lowest in ωB97M-V, which is the main method. ωB97M(2) is a double hybrid.", "CCSD(T)": "On restricted Hartree–Fock orbitals, in x2c-TZVPPall, plus MP2's change on going to x2c-QZVPPall with added diffuse functions. Hf to Hg instead have cc-pwCVTZ-PP and cc-pwCVQZ-PP, with core potentials. The valence is correlated, with any shells just under it, and the rest is frozen. It isn't extrapolated to a complete basis.", "ωB97M-V in PySCF": "A repeat in a second code, PySCF, on the same structures, in def2-TZVPPD, which has core potentials beyond Kr and otherwise no relativity.", "thermal_terms": "An ideal gas at 1 bar, of rigid rotors with PBE0-D3(BJ)'s unscaled harmonic vibrations. The entropy of modes under about 100 cm⁻¹ is damped by Grimme's formula. Only one conformer counts, so entropies and free energies of floppy molecules are rough. All the methods share these terms, and the spin–orbit shift.", "charges_and_bond_orders": "Intrinsic charges and spin populations come from our DFT code's own form of intrinsic atomic orbitals, and bond orders are Wiberg–Mayer indices in similar orbitals.", "spin_orbit_coupling": "Only degenerate radicals' first-order lowering is counted, from their PBE0 orbitals, or for a free atom from our DFT code's built-in PBE atom."}, "check_against_measurements": "On 36 measured main-group bond enthalpies (nearly all to H, halogens or alkyls, and none of them to Ga or In), ωB97M-V is off by a mean of 10 kJ/mol (3.1%), and passes the marks that were set beforehand. Its changes between like molecules are 18% off, and 40 of the 40 clear ones have the right sign. The other methods' mean errors are PBE0-D3(BJ) 4.7% on 39, r²SCAN-D4 5.4% on 39, ωB97M(2) 3.3%, CCSD(T) 3.3% on 38. Cases that the two ωB97M functionals were probably fitted to don't count for those.", "check_of_the_search": "Of 139 random reactions that were searched again, with 2.5 times the effort and other random starts, 0 of 263 species and 2 of 32 saddles came out over 4 kJ/mol lower. The largest fall in a barrier was 41 kJ/mol (13%). The reaction enthalpies moved by a mean of 0.1 kJ/mol (0.04%). That leaves out 1 whose repeat hadn't ended.", "products_less_reactants": {"enthalpy_at_298_K_kJ_per_mol": {"ωB97M-V": 248.8, "PBE0-D3(BJ)": 239.9, "r²SCAN-D4": 223.8, "ωB97M(2)": 261.5, "CCSD(T)": 257.5, "ωB97M-V in PySCF": 253.5}, "agreement": "The 6 values agree on its sign. They span 38 kJ/mol, or 15% of ωB97M-V's.", "its_parts_kJ_per_mol": {"ωB97M-V electronic energy": 263.1, "spin–orbit shift": 0.0, "PBE0-D3(BJ) zero-point energy": -18.4, "heating to 298 K": 4.1}, "PBE0-D3(BJ)_entropy_at_298_K_J_per_mol_K": 197, "ωB97M-V_Gibbs_energy_at_1_bar_kJ_per_mol": {"298 K": 190, "500 K": 150, "700 K": 111}, "D3(BJ)_dispersion's_part_of_PBE0's_value_kJ_per_mol": 16.1}, "the_broken_bond_in_PBE0-D3(BJ)": {"ligand": "iPr", "distances_Å": {"As–C": 1.983}, "bond_order": 0.93, "relaxed_force_constant_N_per_m": 226, "ligand's_intrinsic_charge_e": -0.15, "ligand's_Bader_charge_e": -0.26, "electronic_energy_to_part_the_unrelaxed_fragments_kJ_per_mol": 285, "their_relaxation_afterwards_kJ_per_mol": {"the rest": -1, "the ligand": -31}}, "ceilings_on_the_rate": {"method": "A rough ceiling, as no path was searched: the equilibrium constant, times the rate at which the two products would rejoin if every collision of hard spheres 5 Å across did so, and at most kT/h. A barrier to rejoining, a change of spin or the need to line up makes the real rate lower, perhaps by powers of ten. It's the forward rate alone, in the high-pressure limit, so a small molecule at a reactor's pressure can be far slower, and a surface far faster. The rates aren't checked against measurements, and an error of 10 kJ/mol changes one 8-fold at 300 °C. The methods share their entropies, whose error can be tenfold too, and isn't in the spread.", "200 °C": {"log10_of_the_rate_per_s": {"ωB97M-V": -7.3, "PBE0-D3(BJ)": -6.3, "r²SCAN-D4": -4.5, "ωB97M(2)": -8.7, "CCSD(T)": -8.3}, "spread_across_methods_in_powers_of_ten": 4.2, "in_ωB97M-V": {"set_by": "the products' parting", "ΔH_kJ_per_mol": 248, "log10_of_the_prefactor_of_exp(−ΔH/RT)_per_s": 20.1}}, "300 °C": {"log10_of_the_rate_per_s": {"ωB97M-V": -2.6, "PBE0-D3(BJ)": -1.7, "r²SCAN-D4": -0.3, "ωB97M(2)": -3.7, "CCSD(T)": -3.4}, "spread_across_methods_in_powers_of_ten": 3.4, "in_ωB97M-V": {"set_by": "the products' parting", "ΔH_kJ_per_mol": 247, "log10_of_the_prefactor_of_exp(−ΔH/RT)_per_s": 20.0}}, "400 °C": {"log10_of_the_rate_per_s": {"ωB97M-V": 0.8, "PBE0-D3(BJ)": 1.4, "r²SCAN-D4": 2.7, "ωB97M(2)": -0.2, "CCSD(T)": 0.1}, "spread_across_methods_in_powers_of_ten": 2.9, "in_ωB97M-V": {"set_by": "the products' parting", "ΔH_kJ_per_mol": 246, "log10_of_the_prefactor_of_exp(−ΔH/RT)_per_s": 19.9}}}, "species": [{"species": "AsMe2(iPr)", "name": "isopropyldimethylarsine", "formula": "C5H13As", "spin": "singlet", "starts_relaxed": {"by the learned potential": 24, "by DFT, until clearly higher": 2}, "in_PBE0-D3(BJ)": {"bonds_to_the_centre": [{"ligand": "Me", "count": 2, "distances_Å": {"As–C": 1.964}, "bond_order": 0.98, "relaxed_force_constant_N_per_m": 245, "ligand's_intrinsic_charge_e": -0.19}, {"ligand": "iPr", "count": 1, "distances_Å": {"As–C": 1.983}, "bond_order": 0.93, "relaxed_force_constant_N_per_m": 226, "ligand's_intrinsic_charge_e": -0.15}], "angles_degrees": {"C–As–C": [96, 97, 98]}, "centre's_charge_e": {"intrinsic": 0.53, "Bader": 0.87}, "dipole_moment_D": 1.06, "highest_filled_level_eV": -6.43, "orbital_gap_eV": 6.27, "zero_point_energy_kJ_per_mol": 440.1, "entropy_at_298_K_J_per_mol_K": 398, "strongest_harmonic_infrared_bands_[cm⁻¹,km/mol]": [[591, 26], [3033, 90], [3051, 28], [3097, 48], [3119, 49]], "atoms_Å": "As 0.000 0.000 0.000; C 1.112 0.271 1.596; H 1.334 1.330 1.743; H 0.574 -0.107 2.466; H 2.043 -0.287 1.501; C -1.409 1.270 0.506; H -0.991 2.252 0.736; H -2.131 1.363 -0.304; H -1.928 0.886 1.384; C 0.191 1.451 -2.481; C 1.001 1.199 -1.222; C 2.356 0.594 -1.545; H 0.738 2.101 -3.170; H -0.015 0.515 -3.008; H -0.766 1.930 -2.266; H 1.139 2.140 -0.680; H 2.244 -0.380 -2.031; H 2.916 1.239 -2.228; H 2.967 0.452 -0.651"}}, {"species": "AsMe2", "name": "dimethylarsenic", "formula": "C2H6As", "spin": "doublet", "⟨S²⟩_in_ωB97M-V": 0.753, "starts_relaxed": {"by the learned potential": 16, "by DFT, until clearly higher": 1}, "in_PBE0-D3(BJ)": {"bonds_to_the_centre": [{"ligand": "Me", "count": 2, "distances_Å": {"As–C": 1.963}, "bond_order": 1.01, "relaxed_force_constant_N_per_m": 243, "ligand's_intrinsic_charge_e": -0.17}], "angles_degrees": {"C–As–C": [96]}, "centre's_charge_e": {"intrinsic": 0.34, "Bader": 0.58}, "centre's_intrinsic_spin_population": 0.99, "dipole_moment_D": 1.13, "highest_filled_level_eV": -5.79, "orbital_gap_eV": 3.56, "zero_point_energy_kJ_per_mol": 190.6, "entropy_at_298_K_J_per_mol_K": 309, "strongest_harmonic_infrared_bands_[cm⁻¹,km/mol]": [[589, 31], [912, 22], [1459, 19], [3046, 22], [3156, 14]], "atoms_Å": "As 0.000 0.000 0.000; C 1.621 -0.310 -1.063; H 2.457 0.257 -0.650; H 1.878 -1.371 -1.050; H 1.450 0.003 -2.092; C 0.733 -0.680 1.690; H -0.020 -0.608 2.472; H 1.035 -1.723 1.577; H 1.607 -0.094 1.979"}}, {"species": "iPr", "name": "isopropyl radical", "formula": "C3H7", "smiles": "C[CH]C", "spin": "doublet", "⟨S²⟩_in_ωB97M-V": 0.754}], "run_times": ["search over shapes, conformers and spins, with the learned potential OrbMol-v2, 3 runs (9 to 19 atoms): 12 to 61 s each on 4 vCPUs (AMD EPYC, Intel Xeon).", "PBE0-D3(BJ) relaxations and vibrations, in our DFT code (19 atoms): 178 s on 8 vCPUs (AMD EPYC).", "single points in four functionals, with PBE0's charges and bond orders, in our DFT code (19 atoms): 99 s on 8 vCPUs (AMD EPYC).", "PBE0-D3(BJ) relaxations and vibrations, in our DFT code, 2 runs (9 to 10 atoms): 15 to 40 s each on 4 vCPUs (AMD EPYC).", "single points in four functionals, with PBE0's charges and bond orders, in our DFT code, 2 runs (9 to 10 atoms): 28 to 40 s each on 4 vCPUs (AMD EPYC).", "CCSD(T) in a triple-zeta basis, and MP2 in a quadruple-zeta one, in our DFT code (19 atoms): 274 s on 16 vCPUs (AMD EPYC).", "CCSD(T) in a triple-zeta basis, and MP2 in a quadruple-zeta one, in our DFT code, 2 runs (9 to 10 atoms): 24 to 69 s each on 8 vCPUs (AMD EPYC).", "PBE0-D3(BJ) single points of the two unrelaxed fragments, in our DFT code (9 atoms): 8 s on 4 vCPUs (AMD EPYC)."]}